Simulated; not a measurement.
{"formula": "YF3", "space_group": "P6_3/m", "property": "Seebeck coefficient against doping and temperature", "of": {"carriers": "electrons"}, "method": {"name": "Boltzmann equation at a constant relaxation time, on r²SCAN's bands with spin–orbit coupling", "program": "The DFT code and BoltzTraP2 26.3.1", "known_error": "In our only tests with gaps over 1 eV in r²SCAN, on three oxides and TiCoSb, whose gaps reach 2.2 eV, it fell short of all 14 measured coefficients, typically by a third."}, "notes": ["BoltzTraP2 interpolated the bands from 57 k-points that symmetry leaves distinct, and misses further points near the edges by about 3 meV.", "Each mass is that of one parabolic band with as many electrons and the same conductivity or Seebeck coefficient.", "The values without an axis are for grains of all orientations side by side.", "While one sign of carrier conducts, the coefficient depends on how the relaxation time changes with energy, and not on its length. The second set of values has scattering in proportion to the density of states, which in doped crystals missed measurements by more, nearly always falling short, and sometimes had the wrong sign.", "Doping only moves the Fermi level in the static crystal's bands, which is crude at 10²¹ per cm³. Phonon drag and polarons are left out, and whether the crystal can be so doped or so heated isn't calculated.", "The remaining notes are on the crystal's structure and ground state.", "The gap of a halide in r²SCAN is typically 25 to 35% too narrow, by our tests."], "caution": "Some of these results are doubtful; see the notes after them.", "structure": {"cell": {"a": 5.872, "c": 3.576}, "sites": [["Y", "2c", "1/3", "2/3", 0.25], ["F", "6h", 0.4053, 0.0855, 0.25]], "relaxed_in": "r²SCAN", "starting_structure": "a calculated one from the Open Quantum Materials Database"}, "values": {"net_doping_per_cm3": [1e+18, 1e+19, 1e+20, 1e+21], "seebeck_coefficient_microvolt_per_K": {"300 K": [-579, -382, -193, -65], "600 K": [-691, -493, -300, -149], "900 K": [-784, -586, -390, -219]}, "seebeck_coefficient_with_scattering_by_density_of_states_microvolt_per_K": {"300 K": [-523, -326, -144, -1], "600 K": [-611, -413, -219, -45], "900 K": [-677, -478, -282, -99]}, "seebeck_coefficient_by_axis_microvolt_per_K": {"a": {"300 K": [-574, -377, -188, -60], "600 K": [-681, -484, -290, -139], "900 K": [-768, -570, -374, -201]}, "c": {"300 K": [-588, -391, -203, -75], "600 K": [-708, -510, -318, -166], "900 K": [-810, -612, -416, -244]}}, "conductivity_over_relaxation_time_1e18_per_ohm_m_s": {"300 K": [0.014, 0.14, 1.3, 10], "600 K": [0.011, 0.11, 1.1, 8.4], "900 K": [0.0081, 0.08, 0.79, 6.9]}, "conductivity_over_relaxation_time_by_axis_1e18_per_ohm_m_s": {"a": {"300 K": [0.014, 0.14, 1.3, 9.4], "600 K": [0.011, 0.11, 1.0, 7.8], "900 K": [0.0074, 0.074, 0.73, 6.1]}, "c": {"300 K": [0.013, 0.13, 1.3, 11], "600 K": [0.011, 0.11, 1.1, 9.7], "900 K": [0.0093, 0.093, 0.92, 8.4]}}, "fermi_level_above_the_conduction_band_bottom_eV": {"300 K": [-0.11, -0.05, 0.02, 0.16], "600 K": [-0.28, -0.16, -0.04, 0.12], "900 K": [-0.5, -0.32, -0.14, 0.06]}, "conductivity_mass_in_electron_masses": {"300 K": [2.1, 2.1, 2.1, 2.8], "600 K": [2.6, 2.6, 2.7, 3.4], "900 K": [3.5, 3.5, 3.6, 4.1]}, "seebeck_mass_in_electron_masses": {"300 K": [1.9, 1.9, 1.9, 2.2], "600 K": [2.3, 2.3, 2.4, 3.0], "900 K": [3.2, 3.2, 3.2, 3.8]}, "highest_power_factor_over_relaxation_time_1e10_W_per_m_K2_s": {"300 K": 5.3, "600 K": 19, "900 K": 33}, "doping_at_that_power_factor_per_cm3": {"300 K": 2e+20, "600 K": 1e+21, "900 K": 1e+21}, "seebeck_coefficient_at_that_power_factor_microvolt_per_K": {"300 K": -141, "600 K": -149, "900 K": -219}, "gap_of_these_bands_eV": 8.91}, "ground_state": {"method": "r²SCAN", "program": "dft", "energy_above_hull_meV_per_atom": 18, "magnetic_order": "none"}, "notes_on_the_results": {"notes": ["The bands have a gap of 8.91 eV, against a gap of 8.91 eV without spin–orbit coupling.", "Within 0.3 eV of their bottom, the conduction bands have minima at Γ (one valley), at Γ (one valley, 0.22 eV higher) and at Γ (one valley, 0.30 eV higher).", "The highest power factor is sought among the dopings of 10¹⁷ to 10²¹ per cm³ that give the coefficient the carriers' own sign, and leave the Fermi level within 0.5 eV of the gap. At 600 and 900 K it is still rising at one of those limits.", "The remaining notes are on the crystal's structure and ground state.", "The crystal lies 18 meV per atom above another structure of this formula, a measured one (COD 4124705) in space group Pnma."]}, "run_times": {"this_property": ["r²SCAN+SOC single point with band energies, 2 runs (8 atoms, 112 k-points): 7 s (bands at 54 k-points) and 7 s (bands at 43 k-points) on 16 vCPUs (AMD EPYC).", "BoltzTraP2, band interpolation and Boltzmann transport (8 atoms, 15 bands, 57 irreducible k-points): 7 s on 4 vCPUs (AMD EPYC).", "BoltzTraP2, band interpolation and search for valleys (8 atoms, 15 bands, 57 irreducible k-points): 3 s on 4 vCPUs (AMD EPYC).", "Together these used 4.4 vCPU-minutes."]}}